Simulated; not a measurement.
{"material": "amorphous Ta₅₅Si₄₅ oxide", "family": "amorphous high-κ oxides", "design": {"base": "Ta", "second": "Si", "second_percent": 45, "third": null, "third_percent": 0, "fourth": null, "fourth_percent": 0, "nitrogen": 0}, "nominal_atomic_percent": {"O": 69.47, "Si": 13.74, "Ta": 16.79}, "method": "One cell of this glass, which learned potentials quenched from the melt and DFT then relaxed. One cell's values scatter about the glass's. Springs kept the hot anions from pairing. So fast a quench leaves more disorder than a real glass has, and the composition may really crystallise or unmix. VASP then calculated the cells in r²SCAN+rVV10 at one k-point, without spin. A cell counts as relaxed if no force is over 0.15 eV/Å. A learned potential proposes how the ions follow a strain or a field, and directions in which it slides are pinned. That can leave one cell's modulus a fifth too high. The moduli are Voigt's averages, an upper bound. Neighbours are counted within 1.32 times the cation's usual distance to its three nearest anions, and their means are over the cations. The mean bond length averages each kind of bond's median. The formation energy is from the elements' crystals and molecules, whose runs had their own cutoff and k-meshes, with no correction. The electrons' responses are plain r²SCAN's. The spectrum is of independent electrons on a finer mesh, with the empty bands raised by HSE06's shift. Tauc's line is fitted where α is 30,000 to 200,000 per cm, and no gap is given where it ends well below the cells' lowest transitions. The index is at 633 nm, from ε∞ in a finite field, with that spectrum's dispersion.", "check_against_measurements": {"summary": "Against measurements on dense films and bulk glasses of oxides and oxynitrides, this method's mean error, and its root-mean-square error in a change, were: density 1% low and 5% (45 cases); Young's modulus 18% low and 21% (29 cases); index 1% high and 3% (34 cases); dielectric constant κ 3% low and 37% (76 cases); Tauc gap 13% low and 23% (31 cases, and 1 with no value). Over amorphous materials of all sorts, they were 1% high and 2% for 50 bond lengths, and 1% high and 13% for 53 coordination numbers. No formation energy or thermal conductivity was compared.", "properties": {"density": {"bar": "met", "least_change_taken_as_resolved": "12%"}, "Young's modulus": {"bar": "missed, with an error in a change of 21% (23% among films), against a bar of 11% and 64% for predicting no change", "least_change_taken_as_resolved": "26%"}, "refractive index": {"bar": "missed, with an error in a change of 4.1% among films, against a bar of 3.5% and 19% for predicting no change", "least_change_taken_as_resolved": "7%"}, "dielectric constant κ": {"bar": "missed, with an error in a change of 37% (45% among films), against a bar of 15% and 90% for predicting no change", "least_change_taken_as_resolved": "57%"}, "Tauc gap": {"bar": "missed, with an error in a change of 23%, against a bar of 9% and 39% for predicting no change", "least_change_taken_as_resolved": "26%"}, "mean bond length": {"bar": "missed, with an error in a change of 2.7% among films, against a bar of 2% and 22% for predicting no change", "least_change_taken_as_resolved": "4%"}, "mean coordination number": {"bar": "missed, with an error in a change of 13% (15% among films), against a bar of 10% and 69% for predicting no change", "least_change_taken_as_resolved": "17%"}}}, "atoms_in_the_cell": {"O": 68, "Si": 14, "Ta": 16}, "density_g_per_cm3": 5.168, "youngs_modulus_gpa": 86.585, "mean_coordination": 4.8, "mean_bond_length_angstrom": 1.819, "formation_energy_ev_per_atom": -3.001, "bulk_modulus_gpa": 58.096, "shear_modulus_gpa": 34.59, "failures": [], "structure_from_the_learned_potential": {"cubic_cell_side_angstrom": 11.215, "positions_angstrom": {"O": [[3.72, 10.483, 7.146], [6.416, 0.999, 2.016], [10.886, 3.676, 11.049], [3.319, 8.11, 5.983], [3.495, 4.214, 3.649], [8.618, 0.85, 3.345], [9.295, 10.945, 7.618], [0.713, 8.728, 5.533], [3.835, 7.205, 9.079], [10.188, 3.198, 2.771], [3.163, 6.217, 2.047], [5.901, 7.39, 7.583], [5.64, 5.983, 1.475], [7.261, 7.567, 5.396], [6.083, 5.975, 9.822], [1.451, 6.417, 8.4], [10.167, 8.508, 1.121], [7.364, 1.714, 10.078], [4.056, 2.531, 8.475], [9.999, 6.921, 5.917], [1.636, 9.019, 8.182], [2.675, 1.765, 3.46], [0.181, 0.325, 3.609], [7.576, 2.17, 5.351], [10.312, 8.929, 9.066], [6.132, 10.591, 3.912], [1.21, 4.476, 2.451], [2.469, 10.388, 4.508], [4.774, 8.403, 2.11], [1.811, 2.407, 10.27], [4.788, 6.603, 4.031], [1.71, 6.218, 4.847], [0.866, 1.361, 1.411], [6.085, 10.687, 0.223], [3.566, 5.499, 7.042], [7.983, 3.026, 7.817], [9.845, 2.042, 9.372], [7.967, 4.745, 5.754], [10.711, 2.336, 6.849], [10.454, 5.42, 4.081], [1.307, 9.93, 1.696], [5.259, 2.253, 3.955], [0.798, 7.642, 2.719], [9.564, 7.903, 3.657], [5.695, 10.859, 8.858], [5.765, 3.653, 6.656], [7.935, 6.157, 3.056], [8.042, 10.031, 9.779], [7.36, 8.891, 1.945], [3.896, 10.878, 2.162], [3.123, 4.791, 9.59], [5.443, 1.111, 6.687], [10.572, 6.386, 9.819], [9.711, 1.109, 0.737], [5.538, 3.649, 10.613], [5.89, 8.524, 10.03], [4.44, 1.538, 11.154], [10.299, 5.656, 1.554], [0.998, 0.034, 6.783], [8.346, 4.184, 10.136], [8.22, 8.538, 7.625], [1.196, 8.067, 11.111], [3.491, 2.694, 5.834], [8.204, 6.298, 0.384], [3.296, 3.802, 0.949], [7.074, 3.459, 1.233], [6.21, 9.798, 6.51], [0.404, 0.402, 9.587]], "Si": [[8.976, 9.635, 8.517], [4.613, 6.835, 2.423], [8.394, 2.726, 9.319], [10.873, 4.662, 2.732], [6.891, 8.351, 6.745], [7.345, 3.385, 6.389], [6.447, 10.03, 10.012], [2.983, 5.942, 8.513], [2.783, 4.634, 2.203], [4.634, 2.523, 6.985], [5.263, 10.848, 7.305], [5.444, 7.267, 9.131], [3.722, 2.698, 4.227], [0.58, 8.537, 1.373]], "Ta": [[9.85, 5.197, 10.957], [0.653, 7.911, 9.314], [6.628, 5.061, 0.203], [0.107, 1.718, 10.881], [2.107, 9.804, 6.416], [8.56, 6.289, 4.854], [3.513, 3.075, 10.308], [3.447, 6.435, 5.395], [10.824, 0.879, 7.794], [2.011, 0.035, 2.939], [6.807, 1.132, 3.933], [8.659, 7.627, 1.954], [10.246, 1.342, 2.519], [6.206, 1.953, 0.327], [5.576, 10.146, 2.075], [0.107, 7.328, 4.517]]}}, "structure_relaxed_by_dft": {"cubic_cell_side_angstrom": 11.203, "positions_angstrom": {"O": [[3.727, 10.495, 7.125], [6.412, 1.0, 2.046], [10.867, 3.663, 11.041], [3.309, 8.105, 5.968], [3.492, 4.229, 3.654], [8.604, 0.821, 3.367], [9.28, 10.94, 7.608], [0.723, 8.736, 5.511], [3.818, 7.197, 9.107], [10.17, 3.179, 2.767], [3.146, 6.223, 2.029], [5.88, 7.427, 7.606], [5.625, 5.952, 1.476], [7.237, 7.566, 5.391], [6.071, 5.959, 9.812], [1.447, 6.406, 8.355], [10.164, 8.484, 1.108], [7.363, 1.693, 10.05], [4.049, 2.52, 8.471], [9.99, 6.937, 5.921], [1.66, 9.006, 8.157], [2.67, 1.778, 3.441], [0.179, 0.291, 3.611], [7.58, 2.186, 5.351], [10.33, 8.931, 9.056], [6.105, 10.565, 3.918], [1.2, 4.475, 2.458], [2.483, 10.401, 4.496], [4.775, 8.395, 2.064], [1.803, 2.399, 10.249], [4.79, 6.612, 4.014], [1.71, 6.209, 4.871], [0.871, 1.347, 1.416], [6.111, 10.74, 0.223], [3.593, 5.491, 7.047], [7.975, 3.041, 7.812], [9.844, 2.054, 9.355], [7.958, 4.765, 5.757], [10.68, 2.358, 6.826], [10.43, 5.414, 4.086], [1.306, 9.91, 1.68], [5.25, 2.261, 3.964], [0.797, 7.615, 2.716], [9.546, 7.895, 3.652], [5.696, 10.851, 8.852], [5.755, 3.668, 6.655], [7.919, 6.151, 3.038], [8.048, 10.007, 9.777], [7.354, 8.907, 1.927], [3.894, 10.866, 2.15], [3.099, 4.784, 9.59], [5.454, 1.127, 6.673], [10.564, 6.386, 9.791], [9.7, 1.076, 0.738], [5.542, 3.612, 10.585], [5.879, 8.526, 10.067], [4.407, 1.519, 11.17], [10.267, 5.644, 1.558], [0.984, 0.038, 6.773], [8.331, 4.173, 10.144], [8.226, 8.521, 7.615], [1.221, 8.02, 11.107], [3.475, 2.69, 5.835], [8.193, 6.293, 0.376], [3.289, 3.795, 0.954], [7.061, 3.429, 1.23], [6.231, 9.812, 6.502], [0.404, 0.396, 9.56]], "Si": [[8.981, 9.618, 8.509], [4.603, 6.833, 2.406], [8.381, 2.724, 9.31], [10.848, 4.648, 2.735], [6.885, 8.354, 6.745], [7.337, 3.405, 6.384], [6.451, 10.03, 10.011], [2.98, 5.936, 8.504], [2.773, 4.639, 2.204], [4.627, 2.533, 6.98], [5.273, 10.851, 7.297], [5.43, 7.273, 9.156], [3.712, 2.705, 4.225], [0.592, 8.507, 1.366]], "Ta": [[9.846, 5.197, 10.937], [0.677, 7.896, 9.299], [6.621, 5.032, 0.203], [0.105, 1.704, 10.87], [2.115, 9.806, 6.4], [8.551, 6.302, 4.844], [3.513, 3.07, 10.303], [3.46, 6.419, 5.393], [10.8, 0.899, 7.773], [2.019, 0.042, 2.915], [6.795, 1.125, 3.958], [8.646, 7.617, 1.942], [10.232, 1.313, 2.53], [6.195, 1.901, 0.318], [5.584, 10.136, 2.078], [0.117, 7.312, 4.522]]}}, "run_times": ["melt and quench on the learned potential PET-MAD-S 1.6 (with VASP's single points, to correct its pressure), 6 runs (98 to 102 atoms): 6,435 to 6,828 s each on 4 vCPUs (AMD EPYC).", "r²SCAN+rVV10 relaxation in VASP, 6 runs (98 to 102 atoms): 560 to 1,610 s each on 16 vCPUs (AMD EPYC).", "r²SCAN response to a field in VASP, 4 runs (98 to 102 atoms): 1,042 to 2,928 s each on 16 vCPUs (AMD EPYC, Intel Xeon).", "r²SCAN+rVV10 force constants in VASP, 4 runs (98 to 102 atoms): 565 to 1,143 s each on 16 vCPUs (AMD EPYC, Intel Xeon).", "r²SCAN+rVV10 elastic constants in VASP, 6 runs (98 to 102 atoms): 861 to 2,940 s each on 16 vCPUs (AMD EPYC).", "HSE06 levels in VASP, 4 runs (98 to 102 atoms): 181 to 257 s each on 16 vCPUs (AMD EPYC, Intel Xeon).", "r²SCAN optical spectrum in VASP, 4 runs (98 to 102 atoms): 691 to 1,094 s each on 16 vCPUs (AMD EPYC).", "r²SCAN response to a field in VASP (again, by damped steps, as the Born charges had missed their sum rule), 3 runs (98 to 102 atoms): 2,968 to 4,446 s each on 16 vCPUs (AMD EPYC)."]}